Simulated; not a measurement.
{"formula": "ThNBr", "space_group": "P4/nmm", "property": "phonon spectrum", "method": {"name": "harmonic phonons by finite displacements in r²SCAN+rVV10", "program": "Our DFT code for the forces and phonopy 4.13 for the interpolation, with our own scripts for the force constants and sums", "known_error": "In our tests of r²SCAN on insulators without moments, the highest optical frequency at Γ, without any longitudinal shift, was typically 1.3% from the measured one (91 crystals) and the entropy at 298 K 1.2% (62), with nine in ten within about 6 and 4%, but one soft polar mode was 30% too low."}, "notes": ["The force constants are from frozen waves at 10 distinct wavevectors, on a superlattice that is at least 16 Å across.", "The LO–TO splitting is from Born charges and ε∞ found by perturbation theory in our DFT code with r²SCAN.", "The optical frequencies at Γ are without the shift of the longitudinal modes.", "The sums over the modes are given whether or not the crystal survives to each temperature, and leave out anharmonicity and thermal expansion.", "An instability between the calculated wavevectors could be missed, as could a weak one to a uniform strain.", "The Debye temperature is that of a Debye spectrum with the same mean frequency, and can lie far from the usual one, which rests on the sound waves.", "The dispersion's lines are in the reciprocal axes of the conventional cell, and run from Γ up to the wave that doubles the primitive cell. A point with * is interpolated, which is least sure for the lowest branches, and can make a real mode imaginary. At ζ = 0 the longitudinal modes have their shift for that direction.", "The vibrations are calculated without spin–orbit coupling, which can shift them with such heavy atoms.", "The remaining notes are on the crystal's structure and ground state.", "The gap in r²SCAN+rVV10 is typically 20 to 30% too narrow, by our tests."], "caution": "The crystal's structure or ground state is in some doubt; see the notes after the results.", "values": {"has_imaginary_modes": false, "highest_frequency_cm-1": 669, "optical_frequencies_at_gamma_cm-1": [79, 79, 104, 111, 111, 121, 121, 131, 184, 366, 366, 388, 544, 544, 566], "highest_longitudinal_frequency_at_gamma_cm-1": 630, "frequencies_at_zone_boundary_cm-1": {"Z": [31, 31, 34, 72, 72, 110, 115, 115, 118, 118, 148, 186, 367, 367, 388, 543, 543, 630], "R": [73, 73, 92, 92, 97, 97, 97, 97, 135, 135, 178, 178, 419, 419, 465, 465, 598, 598], "M": [82, 82, 104, 104, 113, 113, 129, 129, 131, 131, 194, 194, 358, 358, 368, 368, 669, 669], "X": [83, 83, 95, 95, 96, 96, 99, 99, 131, 131, 173, 173, 418, 418, 465, 465, 600, 600], "A": [85, 85, 103, 103, 118, 118, 128, 128, 130, 130, 194, 194, 358, 358, 368, 368, 664, 664]}, "dispersion_cm-1": {"(ζ, 0, 0)": {"ζ = 0": [0, 0, 0, 79, 101, 104, 111, 111, 121, 121, 131, 184, 366, 388, 544, 544, 566, 574], "ζ = 1/8*": [22, 32, 45, 81, 98, 98, 110, 120, 122, 125, 135, 180, 375, 388, 520, 538, 579, 583], "ζ = 1/4*": [47, 59, 78, 86, 93, 94, 108, 115, 126, 141, 146, 171, 389, 398, 484, 522, 588, 597], "ζ = 3/8*": [70, 80, 85, 91, 92, 99, 104, 107, 129, 138, 165, 171, 398, 430, 449, 497, 595, 602], "ζ = 1/2": [83, 83, 95, 95, 96, 96, 99, 99, 131, 131, 173, 173, 418, 418, 465, 465, 600, 600]}, "(ζ, ζ, 0)": {"ζ = 0": [0, 0, 0, 79, 101, 104, 111, 111, 121, 121, 131, 184, 366, 388, 544, 544, 566, 574], "ζ = 1/8*": [31, 37, 65, 80, 94, 100, 118, 119, 122, 128, 138, 176, 365, 386, 508, 525, 593, 594], "ζ = 1/4": [64, 68, 85, 87, 97, 108, 116, 125, 128, 143, 154, 176, 352, 387, 451, 473, 627, 627], "ζ = 3/8*": [79, 81, 96, 97, 107, 118, 122, 124, 129, 136, 181, 188, 349, 380, 394, 400, 657, 657], "ζ = 1/2": [82, 82, 104, 104, 113, 113, 129, 129, 131, 131, 194, 194, 358, 358, 368, 368, 669, 669]}, "(0, 0, ζ)": {"ζ = 0": [0, 0, 0, 79, 79, 111, 111, 121, 121, 131, 137, 184, 366, 366, 388, 544, 544, 630], "ζ = 1/8*": [11, 11, 11, 78, 78, 111, 111, 121, 121, 126, 140, 184, 366, 366, 388, 544, 544, 630], "ζ = 1/4*": [21, 21, 22, 76, 76, 113, 113, 119, 120, 120, 144, 185, 367, 367, 388, 544, 544, 630], "ζ = 3/8*": [29, 29, 30, 74, 74, 113, 114, 114, 119, 119, 147, 186, 367, 367, 388, 543, 543, 630], "ζ = 1/2": [31, 31, 34, 72, 72, 110, 115, 115, 118, 118, 148, 186, 367, 367, 388, 543, 543, 630]}}, "density_of_states": {"bin_width_cm-1": 40, "percent_of_modes": [2, 8, 32, 16, 9, 0, 0, 0, 1, 9, 5, 3, 3, 2, 2, 6, 3]}, "mean_frequency_cm-1": 236, "mean_frequency_by_element_cm-1": {"Th": 124, "N": 479, "Br": 107}, "debye_temperature_of_the_mean_frequency_K": 454, "widest_gap_cm-1": 153, "branch_groups": [{"branches": 12, "range_cm-1": [0, 194], "kinetic_energy_percent": {"Br": 50, "Th": 49}}, {"branches": 6, "range_cm-1": [347, 669], "kinetic_energy_percent": {"N": 98}}], "zero_point_energy_meV_per_atom": 44.0, "vibrational_free_energy_meV_per_atom": {"50 K": 43, "100 K": 39, "200 K": 21, "298 K": -7, "600 K": -132, "1000 K": -356}, "vibrational_entropy_J_per_K_mol_atoms": {"50 K": 4.1, "100 K": 11.7, "200 K": 23.1, "298 K": 31.3, "600 K": 47.3, "1000 K": 59.7}, "isochoric_heat_capacity_J_per_K_mol_atoms": {"50 K": 7.8, "100 K": 13.9, "200 K": 19.1, "298 K": 21.6, "600 K": 23.9, "1000 K": 24.6}, "isochoric_specific_heat_at_298_K_J_per_g_K": 0.198, "mean_on_site_force_constant_N_per_m": {"Th": 266, "N": 200, "Br": 58}, "rms_displacement_along_one_axis_at_298_K_Å": {"Th": 0.072, "N": 0.081, "Br": 0.105}, "rms_displacement_along_one_axis_at_0_K_Å": {"Th": 0.028, "N": 0.053, "Br": 0.046}, "rms_displacement_by_axis_at_298_K_Å": {"Th": {"c": 0.087, "perpendicular to c": 0.063}, "N": {"c": 0.1, "perpendicular to c": 0.069}, "Br": {"c": 0.103, "perpendicular to c": 0.106}}}, "structure": {"origin_choice": 2, "cell": {"a": 4.093, "c": 7.585}, "sites": [["Th", "2c", 0.25, 0.25, 0.1514], ["N", "2a", 0.75, 0.25, 0], ["Br", "2c", 0.25, 0.25, 0.6334]], "relaxed_in": "r²SCAN+rVV10", "starting_structure": "a calculated one from the Materials Project"}, "ground_state": {"method": "r²SCAN+rVV10", "program": "our DFT code", "energy_above_hull_meV_per_atom": 0, "magnetic_order": "none"}, "repeats": [{"of": "harmonic phonons", "report": ["VASP repeated the harmonic phonons with r²SCAN+rVV10, on our DFT code's structure, at all its wavevectors. The Born charges and ε∞ are our DFT code's.", "Stability of the harmonic phonons in r²SCAN+rVV10: no mode is imaginary at the wavevectors that were calculated, and the interpolation finds none between them, though it can miss a weak instability to a uniform strain.", "At Γ the optical modes are at 79 (×2), 105, 111 (×2), 121 (×2), 131, 185, 372 (×2), 390, 548 (×2) and 568 cm⁻¹. That is without the field of a longitudinal wave, with which the highest is 631 cm⁻¹. The whole spectrum's top is 672 cm⁻¹.", "On the zone's boundary, where a wave doubles the cell, the lowest mode at each point is 31 cm⁻¹ at Z, 73 cm⁻¹ at R, 82 cm⁻¹ at M, 83 cm⁻¹ at X and 85 cm⁻¹ at A. The softest has 91% of its kinetic energy on Th, and moves the atoms mostly perpendicular to c.", "Branches, with each element's share of their kinetic energy: 12 from 0 to 194 cm⁻¹ (50% Br, 49% Th); 6 from 352 to 672 cm⁻¹ (98% N). The gap between them is 158 cm⁻¹ wide, and the frequency of its upper edge is 1.81 times that of its lower edge.", "The mean frequency is 238 cm⁻¹. By element it is 124 for Th, 482 for N and 107 for Br. At 298 K the root-mean-square displacement along one axis, averaged over all directions, is 0.072 Å for Th, 0.081 Å for N and 0.105 Å for Br.", "The zero-point energy is 44.2 meV per atom, and the vibrational free energy, with it, is −7 meV per atom at 298 K, −132 at 600 K and −355 at 1000 K. At 298 K the entropy is 31.2 and the heat capacity at constant volume 21.5 J/(K·mol of atoms), which is 86% of 3R. These leave out anharmonicity and thermal expansion.", "For this check both codes moved the atoms by about 0.025 Å, and not the first run's 0.003, so our test by energy that the electrons kept their state is looser. VASP's energy at rest isn't tested, since the codes' energies can't be compared.", "VASP repeated the forces on our DFT code's structure."], "run_times": {"this_calculation": ["Our DFT code, r²SCAN+rVV10 single point, 6 runs (6 atoms, 256 k-points): 23 to 28 s each on 4 vCPUs (AMD EPYC), summing to 2.7 min.", "Our DFT code, r²SCAN+rVV10 single point, 30 runs: from 14 s (12 atoms, 128 k-points) to 69 s (24 atoms, 64 k-points) on 16 vCPUs, summing to 15 min.", "phonopy, phonon spectrum and thermal properties from given force constants (6 atoms): 2 s on 4 vCPUs (AMD EPYC)."]}}], "notes_on_the_results": {"notes": ["The zone's boundary is listed only where a wave doubles the cell. The softest mode there has 91% of its kinetic energy on Th, and moves the atoms mostly perpendicular to c. Th moves furthest.", "The remaining notes are on the crystal's structure and ground state.", "The crystal's strongest bonds, judged by their lengths, formed layers before its relaxation, and now form a three-dimensional network."]}, "run_times": {"this_property": ["Our DFT code, r²SCAN+rVV10 single point, 7 runs (6 atoms, 256 k-points): 10 to 33 s each on 4 vCPUs (AMD EPYC), summing to 2.9 min.", "Our DFT code, r²SCAN+rVV10 single point, 30 runs: from 11 s (12 atoms, 128 k-points) to 59 s (24 atoms, 64 k-points) on 16 vCPUs, summing to 14 min.", "Our DFT code, r²SCAN DFPT permittivity and Born charges with their ground state (6 atoms, 64 k-points, further k-points of its own for the field's response): 13 s on 4 vCPUs (AMD EPYC).", "phonopy, phonon spectrum and thermal properties from given force constants (6 atoms): 2 s on 4 vCPUs (AMD EPYC).", "phonopy, phonon density of states from given force constants (6 atoms): 2 s on 4 vCPUs (AMD EPYC).", "phonopy, phonon dispersion from given force constants (6 atoms): 1 s on 4 vCPUs (AMD EPYC).", "Together these used 3.9 vCPU-hours."]}}